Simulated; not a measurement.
{"formula": "PbSiO3", "space_group": "P2/c", "property": "relaxed structure and ground state", "method": {"name": "r²SCANh", "program": "dft", "in_general": "The crystal is relaxed with density functional theory in a plane-wave PAW code, using r²SCANh, a hybrid of r²SCAN with a tenth of exact exchange, with spin. DFT starts from a learned potential's guess (PET-MAD or PET-OMat) where that lies near the starting structure, and from the starting structure too where the guess goes far. A few collinear magnetic orders are tried wherever a moment survives, and the relaxation keeps the starting symmetry unless such an order lowers it. All this is at 0 K, for perfectly ordered crystals, without zero-point energy, spin–orbit coupling, a Hubbard U or long-range dispersion forces. Here r²SCAN relaxes each crystal first and searches its magnetic orders. r²SCANh then relaxes it again on a coarser k-mesh, and its energy is corrected to the usual mesh by the change that r²SCAN shows between the two. That leaves an error of about 2 meV per atom in an insulator, and up to 20 in a metal. Where both functionals give a crystal no moments and a gap of over 0.15 eV, and r²SCAN shows that the coarser mesh displaces its structure, that is corrected in the same way.", "caveats": ["Spin–orbit coupling, which is left out, may narrow this gap. In our tests on 186 insulators with lead, pooled over methods from PBE and r²SCAN to hybrids and G₀W₀, it took 0.3 eV off the gap in the median, and up to 1.4."]}, "values": {"volume_Å3_per_atom": 14.91, "density_g_per_cm3": 6.31, "formation_energy_eV_per_atom": -2.381, "band_gap_eV": 4.17, "least_direct_gap_eV": 4.21, "magnetic_order": "none"}, "structure": {"cell": {"a": 11.248, "b": 7.048, "c": 13.008, "beta": 119.84}, "sites": [["Pb", "4g", 0.1286, 0.4403, 0.1748], ["Pb", "4g", 0.2009, 0.1939, 0.8996], ["Pb", "4g", 0.4357, 0.1172, 0.3456], ["Si", "4g", 0.1384, 0.0945, 0.6073], ["Si", "4g", 0.25, 0.3194, 0.4618], ["Si", "4g", 0.4632, 0.3727, 0.8454], ["O", "2a", 0, 0, 0], ["O", "2f", 0.5, 0.7262, 0.25], ["O", "4g", 0.1021, 0.2163, 0.6948], ["O", "4g", 0.1423, 0.4558, 0.3563], ["O", "4g", 0.184, 0.2597, 0.5444], ["O", "4g", 0.2468, 0.0725, 0.1688], ["O", "4g", 0.2833, 0.1319, 0.4103], ["O", "4g", 0.3625, 0.4488, 0.2883], ["O", "4g", 0.3884, 0.4434, 0.5444], ["O", "4g", 0.3997, 0.2089, 0.8904]], "relaxed_in": "r²SCANh", "starting_structure": "a measured one from the Crystallography Open Database", "before_relaxation": {"space_group": "P2/c", "cell": {"a": 11.23, "b": 7.08, "c": 12.951, "beta": 119.57}, "sites": [["Pb", "4g", 0.1292, 0.4333, 0.1739], ["Pb", "4g", 0.199, 0.1959, 0.9001], ["Pb", "4g", 0.4373, 0.1143, 0.3469], ["Si", "4g", 0.1378, 0.093, 0.6086], ["Si", "4g", 0.2494, 0.3176, 0.4616], ["Si", "4g", 0.4641, 0.3746, 0.8461], ["O", "2a", 0, 0, 0], ["O", "2f", 0.5, 0.7249, 0.25], ["O", "4g", 0.1005, 0.2065, 0.6964], ["O", "4g", 0.1399, 0.4503, 0.3538], ["O", "4g", 0.1842, 0.2542, 0.5424], ["O", "4g", 0.2501, 0.0735, 0.171], ["O", "4g", 0.289, 0.1272, 0.4159], ["O", "4g", 0.3626, 0.4442, 0.2868], ["O", "4g", 0.3838, 0.4403, 0.5419], ["O", "4g", 0.3999, 0.2125, 0.8929]]}}, "measured": ["Measured at an unlisted temperature: a = 11.230 Å, b = 7.080 Å, c = 12.951 Å and β = 119.57° (Boucher and Peacor, Zeitschrift für Kristallographie 126, 98, 1968; COD 9008141). The relaxed volume is 0.1% smaller. In the measured cell, the relaxed fractional coordinates put every atom within 0.08 Å of its measured place."], "notes_on_the_results": {"notes": ["Relaxed PbSiO₃: space group P2/c, 60 atoms in the primitive cell, 14.91 Å³ per atom, 6.31 g/cm³", "Neighbours: Pb1 has 6 O (3 at 2.29 to 2.47 and 3 at 2.87 to 2.96 Å) [2 more O at 3.44 to 3.48 Å]. Pb2 has 5 O (4 at 2.30 to 2.55 and 1 at 3.00 Å) [1 more O at 3.25 Å]. Pb3 has 4 O at 2.24 to 2.47 Å [PbO₄, all to one side, with angles of 73 to 153°]. Si1, Si2 and Si3 have 4 O at 1.59 to 1.65 Å [SiO₄ tetrahedron, angles 103 to 116°]. O1 has 2 Si at 1.63 Å (180° apart). O2 and O9 have 2 Si at 1.64 to 1.65 Å (129 to 130° apart). O3 and O4 have 1 Si at 1.62 to 1.63 Å and 3 Pb (2 at 2.29 to 2.55 and 1 at 2.87 to 3.00 Å). O5 has 2 Si at 1.63 and 1.65 Å (150° apart) and 1 Pb at 2.96 Å. O6 has 1 Si at 1.59 Å and 2 Pb at 2.24 and 2.93 Å. O7, O8 and O10 have 1 Si at 1.61 Å and 2 Pb at 2.26 to 2.47 Å. The shortest Si–Si distance is 2.96 Å, Pb–Si 3.38 Å and Pb–Pb 3.44 Å.", "Formation energy: −2.381 eV per atom, from fcc Pb (space group Fm-3m), Si (space group Fd-3m) and O₂ molecules.", "Magnetism: no moments.", "r²SCAN had relaxed the crystal to 14.97 Å³ per atom.", "Band gap (r²SCANh): 4.17 eV, indirect, from the zone-boundary point k = (0.5, 0.5, 0) to the zone-boundary point k = (0, 0.5, 0). The least direct gap is 4.21 eV, at the zone-boundary point k = (0, 0.5, 0). Spin–orbit coupling, which is left out, may narrow this gap. In our tests on 186 insulators with lead, pooled over methods from PBE and r²SCAN to hybrids and G₀W₀, it took 0.3 eV off the gap in the median, and up to 1.4. On this structure r²SCAN's gap is 3.51 eV, and its least direct gap is 3.56 eV. Here k is in the reciprocal axes of the conventional cell."]}, "run_times": {"this_calculation": ["The learned potential PET-MAD, first guess at the structure, which DFT may not use (60 atoms): 14 s on 4 vCPUs (Intel Xeon).", "r²SCAN single point, 4 runs (60 atoms): from 18 s (9 k-points) to 38 s (12 k-points, spin-polarised) on 16 vCPUs, summing to 1.9 min.", "r²SCAN relaxation (60 atoms, 12 k-points, 6 steps): 63 s on 16 vCPUs (Intel Xeon).", "r²SCANh relaxation (60 atoms, 9 k-points, 6 steps): 1.9 min on 32 vCPUs (AMD EPYC).", "r²SCAN single point with band energies, 2 runs (60 atoms, 12 k-points): 40 s (bands at 48 k-points) and 1.7 min (bands at 50 k-points) on 16 vCPUs (Intel Xeon).", "r²SCANh single point with band energies (60 atoms, 9 k-points, bands at 4 k-points): 34 s on 32 vCPUs (AMD EPYC).", "Together these used 2.7 vCPU-hours."]}}